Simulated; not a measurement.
{"material": "amorphous SiO₂/largely crystalline HfO₂ with an oxide layer of Y", "family": "dipole layers between amorphous silica and largely crystalline hafnia", "design": {"dopant": "Y", "codopant": null, "share": 50}, "added_cations_1e14_per_cm2": {"Y": 7.26}, "method": "Learned potentials made this structure. NEP89 quenched the two films, and PET-MAD relaxed them, and then, with every mass set to 25 u, melted the middle of the stack at 5000 K, held it at 3200 K for 4.5 ps, cooled it to 1400 K in 9 ps and then to 100 K, and relaxed it. r²SCAN at 500 eV (PAW, Γ point, dipole correction) then relaxed it for up to 12 steps, towards 0.12 eV/Å. Atoms tagged 0 stayed where the potentials put them, and those tagged 2 moved as one body. The undoped stacks' and crystalline oxides' values were calculated beforehand in the DFT code, with the same PAW files. A threshold shift is the vacuum step of a blank, which is the same stack with a layer of HfO₂, less this stack's.", "check_against_measurements": "This method missed its check: for six elements, differences between mean shifts were 0.32 V off, where 0.25 was allowed and predicting no change gives 0.44. That supports a large change's direction, and not its size. The other quantities are unchecked. Measured with Y alone, in other stacks: −0.14 V for 0.1 nm of its oxide, and −0.22 V for 0.7 nm (Zheng et al., IEEE Transactions on Electron Devices, 2022).", "limits": "There is no silicon channel, gate metal or fixed charge, and the layer was put at the interface by hand. The potentials have no explicit long-range electrostatics. PET-MAD's energies favour large dipoles more than r²SCAN's do, so it probably exaggerates differences between layers. The slab's free faces can set its gap. The melt's height is fixed by an assumed volume for each oxide, which the added thickness mostly repeats.", "note": "This is one small glass. Its step scatters from glass to glass by 0.6 to 1.2 V, depending on the layer, so only the mean of many is a prediction. A state's shares are as the DFT code divides it among the atoms, and another division would give other shares.", "zero_of_the_shifts": "The blank only adds HfO₂ to HfO₂, which should shift nothing, yet its vacuum step lies 0.26 ± 0.05 V from that of the stack with no layer, for an unknown cause. So the zero of these shifts is unsure by about that much, and those from the blank were mostly more negative than the measured ones.", "threshold_shift_of_all_cells_V": {"mean": -0.468, "standard_error": 0.07, "cells": 128, "mean_from_the_stack_with_no_layer": -0.203}, "r2SCAN": {"vacuum_step_hafnia_less_silica_eV": -2.155, "slab_gap_eV": 3.488, "highest_filled_state_shares": {"Si": 0.02, "O": 0.95, "Hf": 0.0, "Y": 0.03}, "lowest_empty_state_shares": {"Si": 0.0, "O": 0.39, "Hf": 0.6, "Y": 0.0}, "threshold_shift_V": 0.314, "largest_force_left_eV_per_angstrom": 0.112, "dopants": {"Y": {"effective_coordination_number": 5.31, "oxygen_bond_angstrom": 2.283, "share_of_its_oxygens_on_Si": 0.61, "share_of_its_oxygens_on_Hf": 0.46}}, "Si_O_Si_bridges": 39, "oxygens_on_one_Si": 18, "O_O_bonds": 0}, "structure_from_the_learned_potentials": {"cell_angstrom": [10.5, 10.5, 29.0], "elements": "Si O O O O Si Si O O O Si O Si O O Si Si O Si Si O O O O O O O Si O O Si O O O O O O O Si O Si Si O O Si O Si O O O O Si O O O O Si O O O Si O O Si O O Si O O Si Si Si O O O O Hf O O Hf Hf O O O O O Hf O O O O O Hf O O O Hf O O O O O O Hf O O Hf Hf Hf O O O O O Hf O O Hf Hf Hf O O Hf O O Hf O O O O Hf Hf O O Hf O Hf O Hf Hf O Hf Hf O Y O Y Y Y O O O O Y Y O Y O Y O O O O O", "tags": "11111010010010001101010101001101001111001001101010010010000111100101101111211121121112111212112221221111212212122111111222222121212211222212222211111111111111111111", "positions_angstrom": [[2.326, 1.87, 16.026], [9.45, 5.861, 10.731], [0.447, 7.374, 12.227], [8.92, 6.173, 13.368], [8.897, 3.338, 12.942], [1.683, 9.349, 5.782], [9.144, 6.874, 9.477], [3.358, 4.165, 8.377], [4.925, 0.256, 5.539], [8.369, 8.123, 10.123], [9.61, 0.079, 5.966], [5.833, 0.377, 8.006], [3.031, 1.881, 11.403], [0.012, 7.313, 8.658], [5.95, 8.423, 5.21], [5.747, 9.278, 8.276], [8.257, 1.666, 9.83], [6.884, 1.596, 13.154], [7.364, 8.308, 6.054], [5.937, 0.847, 16.24], [2.105, 6.207, 7.625], [7.463, 2.709, 10.783], [8.967, 1.576, 5.788], [9.076, 0.121, 18.229], [4.511, 8.769, 7.33], [5.83, 8.967, 9.845], [7.072, 8.589, 7.637], [4.584, 9.181, 5.736], [9.815, 1.603, 10.32], [1.499, 1.38, 11.695], [1.116, 0.447, 8.087], [6.128, 2.436, 16.04], [8.209, 4.13, 6.478], [3.106, 8.949, 5.058], [0.715, 4.832, 12.544], [3.118, 5.993, 12.14], [7.726, 0.164, 10.118], [7.133, 9.1, 12.258], [8.014, 2.541, 6.71], [8.266, 6.064, 8.378], [10.044, 6.012, 12.23], [0.682, 6.831, 7.253], [0.907, 7.991, 6.175], [10.266, 9.902, 11.814], [7.253, 9.194, 10.658], [1.533, 2.036, 8.072], [0.4, 0.546, 10.854], [8.243, 2.182, 8.282], [1.68, 4.956, 10.133], [2.145, 10.183, 7.093], [6.48, 2.259, 6.302], [0.23, 8.795, 12.92], [10.131, 0.107, 7.523], [10.202, 5.732, 6.597], [9.811, 0.936, 14.365], [7.892, 6.78, 5.885], [8.597, 5.654, 6.828], [3.987, 2.076, 7.112], [8.492, 9.428, 5.646], [5.435, 0.347, 17.81], [2.149, 4.816, 11.69], [3.618, 6.606, 9.655], [6.257, 4.002, 12.864], [5.31, 1.259, 6.743], [0.48, 10.253, 5.088], [3.417, 1.95, 9.815], [3.064, 2.584, 8.31], [1.16, 10.372, 9.593], [3.735, 8.464, 11.768], [2.675, 5.5, 8.945], [4.079, 7.001, 11.199], [7.445, 2.944, 12.418], [2.44, 0.264, 15.698], [8.622, 2.929, 18.436], [2.023, 9.279, 22.128], [3.132, 2.363, 17.34], [5.405, 6.705, 16.142], [7.081, 5.566, 15.492], [9.021, 9.279, 22.126], [2.073, 1.283, 19.79], [0.095, 9.273, 18.64], [3.773, 8.952, 23.94], [5.834, 8.567, 19.123], [9.644, 8.789, 14.152], [2.081, 4.964, 18.234], [2.018, 1.306, 21.926], [3.963, 4.101, 18.107], [7.228, 7.846, 16.71], [3.896, 5.278, 20.231], [5.522, 4.027, 22.126], [5.063, 0.398, 14.948], [9.023, 4.03, 22.13], [5.366, 1.505, 19.782], [2.636, 2.714, 14.686], [3.772, 1.26, 23.881], [0.271, 6.512, 23.891], [3.774, 10.391, 22.41], [0.216, 0.048, 20.32], [7.272, 6.51, 23.886], [2.023, 4.03, 22.125], [8.683, 8.297, 19.136], [3.566, 2.583, 19.86], [3.915, 0.045, 20.209], [3.897, 9.236, 18.397], [0.275, 3.701, 23.94], [7.218, 0.615, 20.135], [5.522, 7.806, 23.516], [0.271, 10.393, 22.411], [2.019, 6.192, 19.809], [7.271, 3.701, 23.942], [3.449, 7.667, 19.529], [0.271, 8.954, 23.94], [9.02, 1.307, 21.93], [0.211, 5.211, 20.304], [0.515, 10.215, 15.346], [5.219, 7.456, 14.299], [0.704, 2.004, 16.324], [7.355, 9.337, 17.969], [5.439, 6.698, 19.844], [9.021, 7.807, 23.517], [9.023, 6.558, 21.932], [3.773, 6.51, 23.888], [5.521, 2.555, 23.516], [5.52, 1.306, 21.93], [0.272, 1.26, 23.883], [9.113, 1.476, 19.685], [7.27, 8.952, 23.941], [1.549, 9.311, 13.749], [5.52, 6.554, 21.933], [10.115, 4.596, 15.685], [9.022, 2.555, 23.516], [2.021, 7.808, 23.52], [10.492, 8.834, 16.689], [7.27, 5.734, 20.294], [0.272, 5.145, 22.417], [5.523, 9.277, 22.124], [3.773, 5.144, 22.415], [7.273, 1.259, 23.887], [9.11, 6.42, 19.715], [7.272, 5.142, 22.414], [2.021, 6.558, 21.935], [2.022, 2.555, 23.512], [7.273, 10.393, 22.413], [3.772, 3.701, 23.94], [0.093, 3.092, 14.196], [4.423, 4.856, 16.297], [4.847, 2.551, 13.954], [7.113, 4.087, 17.286], [3.878, 9.376, 13.643], [3.997, 1.09, 12.421], [0.575, 7.507, 19.361], [2.977, 3.438, 11.966], [9.016, 5.612, 17.893], [6.645, 6.194, 13.094], [0.092, 3.874, 17.732], [5.736, 3.13, 18.712], [9.025, 6.552, 15.718], [5.603, 6.556, 11.359], [7.9, 10.368, 13.905], [2.011, 10.147, 18.458], [5.649, 5.75, 18.156], [4.162, 8.203, 16.785], [0.509, 2.401, 19.387], [7.325, 10.49, 16.151]]}, "structure_after_r2SCAN": {"cell_angstrom": [10.5, 10.5, 29.0], "elements": "Si O O O O Si Si O O O Si O Si O O Si Si O Si Si O O O O O O O Si O O Si O O O O O O O Si O Si Si O O Si O Si O O O O Si O O O O Si O O O Si O O Si O O Si O O Si Si Si O O O O Hf O O Hf Hf O O O O O Hf O O O O O Hf O O O Hf O O O O O O Hf O O Hf Hf Hf O O O O O Hf O O Hf Hf Hf O O Hf O O Hf O O O O Hf Hf O O Hf O Hf O Hf Hf O Hf Hf O Y O Y Y Y O O O O Y Y O Y O Y O O O O O", "tags": "11111010010010001101010101001101001111001001101010010010000111100101101111211121121112111212112221221111212212122111111222222121212211222212222211111111111111111111", "positions_angstrom": [[2.449, 2.019, 15.88], [9.49, 5.85, 10.69], [0.55, 7.433, 12.08], [9.055, 6.288, 13.278], [8.981, 3.489, 12.822], [1.683, 9.349, 5.782], [9.151, 6.876, 9.456], [3.358, 4.165, 8.377], [4.925, 0.256, 5.539], [8.397, 8.13, 10.113], [9.61, 0.079, 5.966], [5.833, 0.377, 8.006], [3.071, 1.912, 11.361], [0.012, 7.313, 8.658], [5.95, 8.423, 5.21], [5.747, 9.278, 8.276], [8.283, 1.692, 9.815], [7.009, 1.698, 13.05], [7.364, 8.308, 6.054], [6.111, 1.035, 16.022], [2.105, 6.207, 7.625], [7.51, 2.791, 10.707], [8.967, 1.576, 5.788], [9.339, 0.331, 17.945], [4.511, 8.769, 7.33], [5.857, 8.999, 9.846], [7.072, 8.589, 7.637], [4.584, 9.181, 5.736], [9.844, 1.648, 10.297], [1.527, 1.451, 11.668], [1.116, 0.447, 8.087], [6.244, 2.626, 15.815], [8.209, 4.13, 6.478], [3.106, 8.949, 5.058], [0.821, 4.905, 12.524], [3.21, 6.034, 12.113], [7.762, 0.196, 10.15], [7.18, 9.085, 12.233], [8.014, 2.541, 6.71], [8.266, 6.064, 8.378], [10.156, 6.062, 12.143], [0.682, 6.831, 7.253], [0.907, 7.991, 6.175], [10.273, 9.959, 11.77], [7.287, 9.208, 10.63], [1.533, 2.036, 8.072], [0.433, 0.603, 10.827], [8.243, 2.182, 8.282], [1.695, 4.974, 10.14], [2.145, 10.183, 7.093], [6.48, 2.259, 6.302], [0.332, 8.835, 12.814], [10.131, 0.107, 7.523], [10.202, 5.732, 6.597], [9.946, 1.023, 14.18], [7.892, 6.78, 5.885], [8.597, 5.654, 6.828], [3.987, 2.076, 7.112], [8.492, 9.428, 5.646], [5.616, 0.553, 17.578], [2.246, 4.857, 11.667], [3.624, 6.618, 9.622], [6.349, 4.117, 12.76], [5.31, 1.259, 6.743], [0.48, 10.253, 5.088], [3.449, 1.932, 9.784], [3.064, 2.584, 8.31], [1.191, 10.382, 9.594], [3.776, 8.514, 11.679], [2.675, 5.5, 8.945], [4.127, 7.048, 11.134], [7.534, 3.06, 12.323], [2.586, 0.428, 15.49], [8.832, 3.136, 18.2], [2.262, 9.494, 21.836], [3.208, 2.488, 17.25], [5.563, 6.87, 15.92], [7.228, 5.769, 15.298], [9.26, 9.494, 21.834], [2.32, 1.525, 19.465], [0.326, 9.464, 18.414], [4.012, 9.167, 23.648], [6.042, 8.768, 18.861], [9.763, 8.828, 14.06], [2.297, 5.176, 17.969], [2.257, 1.521, 21.634], [4.17, 4.286, 17.886], [7.407, 8.076, 16.473], [4.123, 5.48, 19.948], [5.761, 4.242, 21.834], [5.22, 0.52, 14.786], [9.262, 4.245, 21.838], [5.597, 1.701, 19.513], [2.791, 2.916, 14.592], [4.011, 1.474, 23.588], [0.51, 6.727, 23.599], [4.012, 10.606, 22.118], [0.468, 0.271, 20.045], [7.511, 6.725, 23.594], [2.262, 4.245, 21.833], [8.905, 8.522, 18.892], [3.832, 2.795, 19.678], [4.134, 0.253, 19.929], [4.102, 9.436, 18.12], [0.514, 3.916, 23.647], [7.459, 0.776, 19.845], [5.761, 8.021, 23.224], [0.51, 10.608, 22.119], [2.241, 6.4, 19.531], [7.51, 3.916, 23.649], [3.67, 7.852, 19.225], [0.51, 9.169, 23.647], [9.259, 1.522, 21.637], [0.432, 5.402, 20.011], [0.671, 10.349, 15.173], [5.347, 7.567, 14.084], [0.828, 2.137, 16.147], [7.576, 9.554, 17.741], [5.663, 6.901, 19.56], [9.26, 8.022, 23.225], [9.262, 6.773, 21.64], [4.012, 6.725, 23.596], [5.76, 2.77, 23.224], [5.758, 1.52, 21.638], [0.51, 1.475, 23.59], [9.355, 1.673, 19.407], [7.509, 9.167, 23.648], [1.659, 9.385, 13.599], [5.759, 6.768, 21.64], [10.174, 4.706, 15.509], [9.261, 2.77, 23.223], [2.26, 8.023, 23.228], [10.727, 8.928, 16.5], [7.496, 5.943, 20.019], [0.511, 5.36, 22.125], [5.762, 9.492, 21.832], [4.012, 5.359, 22.123], [7.512, 1.474, 23.595], [9.338, 6.649, 19.46], [7.512, 5.357, 22.122], [2.26, 6.773, 21.643], [2.261, 2.77, 23.22], [7.512, 10.608, 22.121], [4.011, 3.916, 23.648], [0.176, 3.185, 14.062], [4.555, 5.032, 16.071], [4.939, 2.678, 13.8], [7.344, 4.262, 17.009], [4.01, 9.474, 13.52], [4.056, 1.129, 12.357], [0.789, 7.727, 19.191], [3.073, 3.476, 11.903], [9.221, 5.842, 17.662], [6.796, 6.332, 12.917], [0.289, 4.11, 17.533], [5.957, 3.312, 18.435], [9.194, 6.776, 15.524], [5.655, 6.614, 11.235], [8.049, 10.455, 13.728], [2.229, 10.338, 18.187], [5.865, 5.92, 17.898], [4.336, 8.415, 16.505], [0.726, 2.624, 19.153], [7.529, 10.735, 15.954]]}, "run_times": ["melt and quench of 2 cells with the learned potential PET-MAD, 64 runs (164 atoms): 2,638 to 8,267 s each on 4 vCPUs (AMD EPYC, Intel Xeon).", "r²SCAN relaxation, 128 runs (164 atoms): 107 to 719 s each on 16 vCPUs (AMD EPYC, Intel Xeon).", "HSE06 single point, 4 runs (164 atoms): 399 to 619 s each on 16 vCPUs (AMD EPYC, Intel Xeon)."]}